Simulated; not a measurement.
{"series": "La in place of the oxide's cation, in a stack of orthorhombic Hf₀.₅Zr₀.₅O₂ between TiN(111) electrodes, by its depth", "what_changes": "its depth", "about": "These values are gathered from the members' own records, and the series may have further members that aren't given here. A pair of members is compared in the methods that have both. The methods disagree on it if two put it in opposite orders, each by more than any stated margin, and it's otherwise too close to tell if one is within that margin. Signs are counted likewise. A percentage is null where the mean size is within the margin. Agreement between methods doesn't show that they're right.", "quantities": [{"quantity": "the formation energy at the electrode's Fermi level, with atoms from their elements, in eV", "methods_and_checks": ["Plane-wave PAW DFT, with waves that fade out about a cutoff of 510 eV and end at 561, a shifted 2×2×1 k-mesh and 0.2 eV of Gaussian smearing, extrapolated to none. The meta-GGA r²SCAN relaxed all the atoms, and so did the screened hybrid HSE06 for a defect that was put over 3.5 Å into the oxide. The other values, with the meta-GGA LAK's and the GGA PBEsol's, are single points on r²SCAN's structures. Each functional's last run had a search for lower electronic states, and a free spin unless a note says otherwise. A hybrid gives the oxide the widest gap of these, and is the least suited to the metal. Against 10 measured barriers for electrons, in stacks with stoichiometric interfaces, HSE06 was 1.34 eV off on average (42% of their size), mostly too low. That failed our check, as it did no better between like cases than predicting no change. Against 8 measured barriers for electrons, in stacks with oxidised interfaces, HSE06 was 0.80 eV off on average (25% of their size), mostly too low. That failed our check, as it did no better between like cases than predicting no change. A defect's shift of the barrier had the measured sign in 9 of 9 cases in HSE06, as a median over sites, though 7 of those medians were under 0.1 eV. No formation energy or size of a shift was checked. The cell is neutral, so any charge on the defect comes from the electrodes, whose Fermi level sets it. Every value is for this cell's 6.3 × 10¹³ defects per cm², with no correction to a lone defect. Inside the oxide that density favours smaller charges, lowers a positive defect's levels and raises a negative one's. No value has vibrations or temperature."], "members": [{"member": "2.5 Å from the electrode's outer plane at interface 1, where Zr160 had six O", "note": "In HSE06, LAK, r²SCAN and PBEsol the oxide's inner atoms hold a little charge at the Fermi level, in the tails of the electrode's states or in states of their own. With a free spin HSE06 makes a false magnet of this electrode (0.10 μB on its average atom), so its values here have no spin. In LAK and r²SCAN the spins of far atoms differ from the clean stack's, which adds noise to that energy.", "HSE06": -1.0, "LAK": -0.53, "r²SCAN": -0.83, "PBEsol": -0.99}, {"member": "7.7 Å from the electrode's outer plane at interface 2, in the orthorhombic Hf₀.₅Zr₀.₅O₂, where Hf261 had seven O", "note": "In LAK and r²SCAN the oxide's inner atoms hold a little charge at the Fermi level, in the tails of the electrode's states or in states of their own. With a free spin HSE06 makes a false magnet of this electrode (0.10 μB on its average atom), so its values here have no spin. In LAK the spins of far atoms differ from the clean stack's, which adds noise to that energy.", "HSE06": -0.1, "LAK": 0.42, "r²SCAN": 0.11}], "agreement": {"margin": 0.05, "all methods": {"on_each_member's_sign": {"agree": 1, "disagree": 1}, "on_each_pair's_order": {"agree": 1, "disagree": 0}}, "LAK against HSE06": {"on_each_member's_sign": {"agree": 1, "disagree": 1}, "on_each_pair's_order": {"agree": 1, "disagree": 0}, "mean_difference": 0.495, "mean_absolute_difference_as_percent_of_the_mean_size": 90.0, "mean_absolute_difference_in_changes_between_members_as_percent_of_their_mean_size": 5.6}, "r²SCAN against HSE06": {"on_each_member's_sign": {"agree": 1, "disagree": 1}, "on_each_pair's_order": {"agree": 1, "disagree": 0}, "mean_difference": 0.19, "mean_absolute_difference_as_percent_of_the_mean_size": 34.5, "mean_absolute_difference_in_changes_between_members_as_percent_of_their_mean_size": 4.4}}}]}